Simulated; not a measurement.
{"formula": "TiWB4", "space_group": "Immm", "property": "Bader charges", "method": {"name": "r²SCAN, with Bader's analysis of the density", "program": "our DFT code", "known_error": "In our tests on over 100 crystals, our DFT code's and VASP's mean charges of an element differed by 0.01 e in the median, and by about 0.3 e at most, in perchlorates, where our DFT code's match a calculation with all the electrons."}, "notes": ["A Bader charge is not an oxidation state: in a salt it's usually smaller, and in an alloy it also counts how the atoms share the space.", "Our own script averages the atoms' charges, and gives any maximum of the density on a bond between two like atoms of a non-metal or metalloid to those atoms.", "Electrons between the atoms, as in an electride, count as an atom's unless the density has a maximum there.", "The values leave out spin–orbit coupling."], "values": {"mean_charges_e": {"Ti": 1.52, "W": 1.11, "B": -0.66}, "mean_basin_volumes_Å3": {"Ti": 8.1, "W": 12.2, "B": 7.8}}, "structure": {"cell": {"a": 3.044, "b": 5.264, "c": 6.407}, "sites": [["Ti", "2a", 0, 0, 0], ["W", "2c", 0.5, 0.5, 0], ["B", "8l", 0, 0.3341, 0.2531]], "relaxed_in": "r²SCAN", "starting_structure": "a calculated one from the Alexandria database"}, "ground_state": {"method": "r²SCAN", "program": "our DFT code", "energy_above_hull_meV_per_atom": 87, "magnetic_order": "none"}, "run_times": {"this_property": ["Our DFT code, r²SCAN single point with Bader charges (6 atoms, 1,728 k-points): 15 s on 4 vCPUs (AMD EPYC)."]}}